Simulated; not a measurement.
{"formula": "RbZn3(CO3)4", "space_group": "R32", "property": "Bader charges", "method": {"name": "r²SCAN, with Bader's analysis of the density", "program": "our DFT code", "known_error": "In our tests on over 100 crystals, our DFT code's and VASP's mean charges of an element differed by 0.01 e in the median, and by about 0.3 e at most, in perchlorates, where our DFT code's match a calculation with all the electrons."}, "notes": ["A Bader charge is not an oxidation state: in a salt it's usually smaller, and in an alloy it also counts how the atoms share the space.", "Our own script averages the atoms' charges, and gives any maximum of the density on a bond between two like atoms of a non-metal or metalloid to those atoms.", "Electrons between the atoms, as in an electride, count as an atom's unless the density has a maximum there.", "The remaining notes are on the crystal's structure and ground state.", "Without a U, r²SCAN can turn an insulating oxide or halide with moments into a metal.", "r²SCAN can give a metal moments that are too large, or that the real one lacks, and can choose the wrong order."], "caution": "The crystal's structure or ground state is in some doubt; see the notes after the results.", "values": {"mean_charges_e": {"Rb": 0.88, "Zn": 1.5, "C": 2.39, "O": -1.24}, "mean_basin_volumes_Å3": {"Rb": 20.5, "Zn": 9.0, "C": 3.1, "O": 13.4}}, "structure": {"cell": {"a": 9.555, "c": 8.353}, "sites": [["Rb", "3a", 0, 0, 0], ["Zn", "9d", 0.5443, 0, 0], ["C", "3b", 0, 0, 0.5], ["C", "9e", 0.4575, 0, 0.5], ["O", "9e", 0.5947, 0, 0.5], ["O", "9e", 0.8656, 0, 0.5], ["O", "18f", -0.0007, 0.2071, 0.7849]], "relaxed_in": "r²SCAN", "starting_structure": "a calculated one from the Alexandria database"}, "ground_state": {"method": "r²SCAN", "program": "our DFT code", "energy_above_hull_meV_per_atom": 84, "magnetic_order": "ferromagnetic", "kind_of_order_is_decided_in_this_method": false}, "notes_on_the_results": {"notes": ["The remaining notes are on the crystal's structure and ground state.", "The magnetic order is undecided, since the lowest states are too close to rank with confidence.", "The ground state's Fermi level lies about 0.2 eV below a gap of about 4.8 eV, with 1 hole between them for every 20 atoms. A functional without exact exchange, or a high symmetry, can spread out a carrier that the real crystal traps."]}, "run_times": {"this_property": ["Our DFT code, r²SCAN single point with Bader charges (20 atoms, 448 k-points, spin-polarised): 79 s on 16 vCPUs (Intel Xeon)."]}}